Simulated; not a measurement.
{"formula": "Gd3N2S", "space_group": "P-3m1", "property": "band gap", "method": {"name": "HSE06, without phonons or spin–orbit coupling", "program": "dft", "known_error": "In our tests HSE06 left no gap in two magnets that are measured to have one of about 1 eV or more."}, "notes": ["The calculation keeps the crystal's symmetry, so it could miss a gap that needs orbitals or charges to order, or atoms to pair.", "The remaining notes are on the crystal's structure and ground state.", "r²SCAN can choose the wrong magnetic order in a metal."], "caution": "The crystal's structure or ground state is in some doubt; see the notes after the results.", "values": {"band_gap_eV": 0.0}, "structure": {"cell": {"a": 3.614, "c": 9.218}, "sites": [["Gd", "1a", 0, 0, 0], ["Gd", "2d", "1/3", "2/3", 0.2965], ["N", "2d", "1/3", "2/3", 0.8402], ["S", "1b", 0, 0, 0.5]], "relaxed_in": "r²SCAN", "starting_structure": "a calculated one from the Open Quantum Materials Database"}, "ground_state": {"method": "r²SCAN", "program": "dft", "energy_above_hull_meV_per_atom": 0, "band_gap_eV": 0.0, "magnetic_order": "ferrimagnetic", "kind_of_order_is_decided_in_this_method": false}, "notes_on_the_results": {"notes": ["Neither spin has a gap at the Fermi level in HSE06.", "The remaining notes are on the crystal's structure and ground state.", "The magnetic order is undecided, since the lowest states are too close to rank with confidence."]}, "run_times": {"this_property": ["HSE06 single point with band energies, 2 runs (6 atoms, 144 k-points, bands at 7 k-points, spin-polarised): 2.9 to 3.2 min each on 16 vCPUs (AMD EPYC).", "PBEsol+U single point, 2 runs (6 atoms, 36 k-points, spin-polarised): 4 to 6 s each on 4 vCPUs.", "PBEsol+U search for the lowest filling of the orbitals (6 atoms, 36 k-points, spin-polarised, light settings): 13 s on 4 vCPUs (AMD EPYC).", "Together these used 98 vCPU-minutes."]}}